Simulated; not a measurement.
{"property": "migration barrier of a dopant or an impurity", "host": "Cu2O", "host_structure": "cuprite", "guest": "Ru", "defect": "interstitial Ru", "charge": 1, "unpaired_electrons": 3, "choice_of_charge": "A rough first look in r²SCAN tried the charges +4, +3, +2 and +1, and set aside +4 and +3, for which it had no lowest form that held its carriers. This one was taken as the lowest of the rest over part of the gap. It needn't be the stable one at a given Fermi level.", "definition": "The highest point of the lowest path that was found on which the guest can travel without end in at least one direction, counted from the defect's lowest form (a form is a relaxed local minimum), at a fixed charge and spin. As for diffusion in equilibrium, the path needn't pass through that form, though a guest that starts there has to get out of it first. The guest may take a host atom's site while that atom stays beside it (within 3.3 Å for the lowest form, unless the path has a lower one, and about 4.7 Å on the way, or 0.3 Å more in the larger cell). It leaves out the energy to form the defect, and any trapping at others.", "method": "Plane-wave PAW DFT in our DFT code, on the host's r²SCAN lattice, with the supercell fixed and all atoms free. Forms were relaxed from many starts and joined by climbing-image elastic bands, in r²SCAN at 420 eV, in 96 sites with one mean-value k-point. The search then went on from its low forms and hops in 192 sites with one mean-value k-point. In all it took 305 relaxations and 197 bands in r²SCAN. r²SCAN's barrier is from single points on the deciding structures, at 520 eV with 2×2×2 k-points. HSE06's adds to each of those the change from r²SCAN to HSE06 in the 96-site cell, where both relaxed the forms and the bands. HSE06 had no search of its own. The number of unpaired electrons was held, and a path on which it changes could be lower. A charged cell has a uniform background, and no correction, which would nearly cancel in a barrier. There is no zero-point, thermal, spin–orbit or added dispersion term.", "known_errors": "Against measured barriers of interstitials, r²SCAN missed 13 in covalent semiconductors, mostly silicon, by 0.11 eV on average (at worst 0.75 too low); 5 of H, Li and He in TiO₂, SnO₂ and In₂O₃ by 0.42 eV on average (at worst 1.15 too low); and 10 loosely measured ones, most in nitrides, by 0.43 eV on average (at worst 1.15 too low). HSE06 did about as well. None was of a halogen or in HfO₂, ZrO₂ or Al₂O₃, and a measured barrier can include trapping or be along a harder direction. The search can miss a lower form or path. A second one, with other random starts and twice the effort, moved 3 of 97 barriers by over 0.1 eV. VASP, on the same structures, came within 0.02 eV of 18 r²SCAN barriers of closed-shell defects in hosts with a gap, on average, and 0.11 at worst.", "doubts": ["Some of these results are doubtful; see the notes after them."], "migration_barrier_eV": {"r2SCAN": 0.72, "HSE06": null}, "r2SCAN_barrier_is_for_travel": "in all three dimensions", "why_null": {"HSE06": "In the smaller cell the highest point of its hop was an end that had to be held in place, so HSE06's change wasn't taken at a saddle."}, "directions": {"about": "These are r²SCAN's as relaxed, and those by extent count from form A. Directions and planes are in the conventional cell, and stand for their equivalents, which together may span more dimensions than one path does. All but the lowest had a lighter search, and so are upper bounds.", "r2SCAN_barriers_by_extent_of_travel_eV": {"in all three dimensions": 0.73}}, "path": {"about": "Structures and energies here are r²SCAN's as relaxed, before the final single points, and energies count from form A. A letter stands for all of a form's copies by symmetry, and a hop may be taken either way. Up to five of the lowest forms are listed, with those on the path. Other atoms than those named may lie well off their sites.", "forms": {"A": {"r2SCAN_energy_eV": 0.0, "is": "Ru 0.6 Å from a site of Cu, with a displaced Cu atom 2.7 Å from it. Nearest to the guest are 1 O at 1.84 Å and 1 O at 2.13 Å."}, "B": {"r2SCAN_energy_eV": 0.07, "is": "Ru on a site of Cu, with a displaced Cu atom 2.5 Å from it. Nearest to the guest are 2 O at 1.96 to 2.01 Å."}, "C": {"r2SCAN_energy_eV": 0.07, "is": "Ru 0.4 Å from a site of Cu, with a displaced Cu atom 2.3 Å from it. Nearest to the guest are 2 O at 1.98 to 2.00 Å and 1 Cu at 2.33 Å."}, "D": {"r2SCAN_energy_eV": 0.16, "is": "Ru 0.8 Å from a site of Cu, with a displaced Cu atom 2.4 Å from it. Nearest to the guest are 2 O at 1.91 to 2.05 Å."}, "E": {"r2SCAN_energy_eV": 0.16, "is": "Ru 0.6 Å from a site of Cu, with a displaced Cu atom 2.6 Å from it. Nearest to the guest are 1 O at 1.89 Å and 1 O at 2.11 Å."}, "F": {"r2SCAN_energy_eV": 0.22, "is": "Ru 0.7 Å from a site of Cu, with a displaced Cu atom 3.0 Å from it. Nearest to the guest are 1 O at 1.89 Å and 1 O at 2.11 Å."}, "G": {"r2SCAN_energy_eV": 0.24, "is": "Ru on a site of Cu, with a displaced Cu atom 3.7 Å from it. Nearest to the guest are 2 O at 1.99 to 2.00 Å."}, "H": {"r2SCAN_energy_eV": 0.27, "is": "Ru 0.8 Å from a site of Cu, with a displaced Cu atom 2.8 Å from it. Nearest to the guest are 1 O at 1.90 Å and 1 O at 2.12 Å."}, "I": {"r2SCAN_energy_eV": 0.32, "is": "Ru on a site of Cu, with a displaced Cu atom 2.6 Å from it. Nearest to the guest are 2 O at 1.97 to 2.00 Å."}, "J": {"r2SCAN_energy_eV": 0.42, "is": "Ru on a site of Cu, with a displaced Cu atom 2.8 Å from it. Nearest to the guest are 2 O at 1.99 Å."}, "K": {"r2SCAN_energy_eV": 0.48, "is": "Ru between the sites. Nearest to the guest are 1 O at 1.95 Å, 1 O at 2.18 Å and 1 Cu at 2.44 Å."}, "L": {"r2SCAN_energy_eV": 0.56, "is": "Ru between the sites, with a displaced O atom 1.9 Å from it. Nearest to the guest are 1 O at 1.88 Å and 1 O at 2.26 Å."}, "M": {"r2SCAN_energy_eV": 0.6, "is": "Ru between the sites. Nearest to the guest are 1 O at 1.97 Å and 1 Cu at 2.38 Å."}}, "hops": [{"hop": 1, "between": ["A", "E"], "largest_moves": "O by 1.2 Å", "r2SCAN_energies_along_it_eV": [0.0, 0.1, 0.4, 0.2, 0.16]}, {"hop": 2, "between": ["E", "F"], "largest_moves": "Cu by 1.3 Å and Cu by 1.1 Å", "r2SCAN_energies_along_it_eV": [0.16, 0.18, 0.27, 0.38, 0.28, 0.22]}, {"hop": 3, "between": ["F", "H"], "largest_moves": "Cu by 1.0 Å", "r2SCAN_energies_along_it_eV": [0.22, 0.27, 0.34, 0.31, 0.29]}, {"hop": 4, "between": ["H", "I"], "largest_moves": "O by 1.6 Å, Cu by 1.1 Å, Cu by 1.1 Å, Cu by 1.0 Å and Ru by 0.6 Å", "r2SCAN_energies_along_it_eV": [0.27, 0.31, 0.42, 0.52, 0.5, 0.4, 0.38, 0.33]}, {"hop": 5, "between": ["G", "I"], "largest_moves": "Cu by 1.3 Å", "r2SCAN_energies_along_it_eV": [0.24, 0.27, 0.32, 0.33, 0.33, 0.32]}, {"hop": 6, "between": ["G", "J"], "largest_moves": "Cu by 1.1 Å and Cu by 0.9 Å", "r2SCAN_energies_along_it_eV": [0.24, 0.29, 0.42, 0.42, 0.42]}, {"hop": 7, "between": ["G", "C"], "largest_moves": "Cu by 2.1 Å, Cu by 1.7 Å and Ru by 0.5 Å", "r2SCAN_energies_along_it_eV": [0.24, 0.31, 0.41, 0.36, 0.28, 0.19, 0.1, 0.07]}, {"hop": 8, "between": ["M", "C"], "largest_moves": "Ru by 1.4 Å and Cu by 1.1 Å", "r2SCAN_energies_along_it_eV": [0.6, 0.65, 0.73, 0.38, 0.16, 0.07], "is_the_highest": true, "its_moments_or_occupations_change_on_the_way": true}, {"hop": 9, "between": ["K", "M"], "largest_moves": "Cu by 0.8 Å", "r2SCAN_energies_along_it_eV": [0.48, 0.5, 0.55, 0.6, 0.58]}, {"hop": 10, "between": ["K", "L"], "largest_moves": "O by 0.9 Å", "r2SCAN_energies_along_it_eV": [0.48, 0.53, 0.67, 0.6, 0.56]}], "a_sequence_of_hops_that_repeats": [1, 2, 3, 4, 5, 6, 6, 7, 8, 9, 10, 10, 9, 8, 7, 5, 4, 3, 2, 1], "at_the_highest_saddle": "Nearest to the guest are 1 O at 1.96 Å and 1 Cu at 2.40 Å."}, "other_spins_with_energies_over_this_lowest_form": [{"unpaired_electrons": 1, "lowest_form_eV": {"r2SCAN": 0.18}, "top_of_its_path_eV": {"r2SCAN": 0.95}}], "r2SCAN_as_relaxed_by_sites_in_the_supercell_eV": {"96": 0.81, "192": 0.73, "96, for the larger cell's form and saddle": 0.64}, "structures": {"about": "The cells are the host's r²SCAN ones. The atoms are those within 4.5 Å of the guest, in Å from it, as r²SCAN relaxed them. The saddle needn't lie beside the lowest form.", "space_group": "Pn-3m (224)", "conventional_cell_ang": [[4.246, 0.0, 0.0], [0.0, 4.246, 0.0], [0.0, 0.0, 4.246]], "supercell_ang": [[8.491, 8.491, 8.491], [-8.491, 8.491, -8.491], [-8.491, 8.491, 8.491]], "lowest_form": ["Ru 0.00 0.00 0.00", "O 0.81 -0.78 1.46", "O -1.12 1.13 1.42", "Cu 1.97 0.81 -1.24", "Cu -0.70 -2.04 -1.21", "Cu 1.75 -1.97 0.24", "Cu 1.32 -1.25 -1.97", "Cu -2.28 0.13 -1.57", "Cu -0.16 2.31 -1.56", "Cu -2.36 -1.89 0.66", "O -1.19 1.19 -2.62", "Cu 1.87 2.40 0.66", "Cu -2.24 2.23 0.48", "Cu -2.23 0.20 2.57", "Cu -0.20 2.24 2.59", "Cu 1.91 0.23 2.94", "Cu -0.22 -1.91 2.95", "O -3.40 -0.89 -0.50", "O 0.85 3.44 -0.49", "O 2.89 1.31 1.75", "O -1.28 -2.91 1.76", "Cu -0.10 0.11 -3.66", "Cu 3.89 0.28 0.59", "Cu -0.26 -3.93 0.61", "O 0.89 -0.88 4.06", "O -1.35 -3.12 -2.64", "O 3.11 1.36 -2.66", "O 2.87 -2.92 1.52"], "highest_saddle": ["Ru 0.00 0.00 0.00", "O 0.43 -1.35 -1.35", "Cu -2.40 -0.01 -0.01", "Cu 1.36 -2.25 -0.04", "Cu 1.36 -0.04 -2.25", "Cu 1.26 0.23 2.30", "Cu 1.26 2.30 0.23", "Cu -1.48 -1.62 -1.62", "O -2.03 1.35 1.35", "Cu -0.97 -1.83 2.02", "Cu -0.97 2.02 -1.83", "O 2.39 1.31 1.31", "O 0.10 -0.89 3.20", "O 0.10 3.20 -0.89", "Cu 3.32 0.18 0.18", "Cu -0.83 2.31 2.31", "O -2.12 1.14 -3.00", "O -2.12 -3.00 1.14", "Cu -3.09 2.42 0.27", "Cu -3.09 0.27 2.42", "Cu -3.39 0.03 -2.18", "Cu -3.39 -2.18 0.03", "O 2.30 -3.10 1.29", "O 2.30 1.29 -3.10", "Cu -1.00 -4.08 0.16", "Cu -1.00 0.16 -4.08", "Cu 3.33 -2.04 -2.04", "Cu -0.94 0.11 4.35", "Cu -0.94 4.35 0.11", "O 4.30 -0.93 -0.93"]}, "notes_on_the_results": {"doubts": ["The search reached its limit of time before it had tried every likely hop, so a lower path is likelier than usual.", "The lowest form's or the saddle's largest moves, in the smaller cell and then in HSE06, add up to over 0.8 Å, so HSE06's value is less sure."]}, "warnings_in_any_run_including_those_set_aside": {"cutoff_below_recommended": "The cutoff of 420 eV is below the recommended 500 eV.", "changed_orbitals": "An atom's p, d or f electrons moved to other orbitals or atoms between two SCF runs.", "neb_electronic_states": "The barrier may be based on energies from two different electronic states.", "barrier_in_doubt": "The path is highest at an end point, so it has no barrier, to the accuracy of force_tolerance.", "changed_spin": "The magnetic moment of an atom or the cell changed by 0.4 Bohr magnetons between two SCF runs.", "neb_end_point": "The first end point is at least 0.054 eV higher than another geometry on the same side of the energy maximum, so the barrier from this end point is underestimated."}, "run_times": ["a first look at one charge, with several r²SCAN relaxations side by side, in our DFT code (97 atoms): 1,709 s on 16 vCPUs (AMD EPYC).", "a stretch of the search, which is many r²SCAN relaxations and elastic bands, in our DFT code, 19 runs (97 atoms): 3,043 to 9,121 s each on 16 vCPUs (AMD EPYC).", "r²SCAN single point, in our DFT code, 6 runs (97 atoms): 30 to 116 s each on 16 vCPUs (AMD EPYC).", "a stretch of the search, which is many r²SCAN relaxations and elastic bands, in our DFT code, 11 runs (193 atoms): 6,016 to 10,814 s each on 32 vCPUs (AMD EPYC).", "r²SCAN single point, at the higher cutoff and on the finer mesh, in our DFT code, 10 runs (193 atoms): 716 to 1,289 s each on 16 vCPUs (AMD EPYC, Intel Xeon).", "relaxations in r²SCAN and then in HSE06, in our DFT code, 6 runs (97 atoms): 561 to 1,160 s each on 16 vCPUs (AMD EPYC).", "elastic bands in r²SCAN and then in HSE06, with their ends' relaxations, in our DFT code, 4 runs (97 atoms): 3,098 to 5,548 s each on 16 vCPUs (AMD EPYC).", "elastic bands in r²SCAN and then in HSE06, with their ends' relaxations, in our DFT code, 4 runs (97 atoms): 2,377 to 6,963 s each on 32 vCPUs (AMD EPYC).", "HSE06 single point, in our DFT code, 2 runs (97 atoms): 456 to 490 s each on 16 vCPUs (AMD EPYC)."]}